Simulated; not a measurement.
{"formula": "TiSbS3", "space_group": "Pnma", "property": "a calculation that gave no result", "of": {"calculation": "the electrons' response", "settings": {"functional": "hse06"}}, "method": {"name": "the electrons' response in HSE06, for the crystal as relaxed in r²SCAN+rVV10", "program": "dft"}, "notes": ["The remaining notes are on the crystal's structure and ground state.", "Without a U, r²SCAN+rVV10 can turn an insulating sulfide or selenide with moments into a metal, as r²SCAN did GaV₄S₈ in our tests, though most such metals had no gap in HSE06 either.", "r²SCAN+rVV10 can give a metal moments that are too large, or that the real one lacks, and can choose the wrong order."], "caution": "The crystal's structure or ground state is in some doubt; see the notes after the results.", "structure": {"cell": {"a": 8.717, "b": 3.618, "c": 13.454}, "sites": [["Ti", "4c", 0.1349, 0.25, 0.0412], ["Sb", "4c", 0.0299, 0.25, 0.6545], ["S", "4c", 0.0112, 0.25, 0.8835], ["S", "4c", 0.1727, 0.25, 0.4905], ["S", "4c", 0.286, 0.25, 0.2049]], "relaxed_in": "r²SCAN+rVV10", "starting_structure": "a calculated one from the Alexandria database"}, "ground_state": {"method": "r²SCAN+rVV10", "program": "dft", "energy_above_hull_meV_per_atom": 33, "magnetic_order": "ferromagnetic", "kind_of_order_is_decided_in_this_method": false}, "notes_on_the_results": {"notes": ["The electrons, or their response, did not reach self-consistency.", "The remaining notes are on the crystal's structure and ground state.", "The magnetic order is undecided, since the lowest states are too close to rank with confidence."]}, "run_times": {"this_calculation": ["HSE06 single point (20 atoms, 20 k-points, spin-polarised): 55 s on 16 vCPUs (Intel Xeon).", "HSE06 DFPT permittivity and Born charges with their ground state, stopped by an error, 2 runs (20 atoms, 20 k-points, spin-polarised): 32 to 35 min each on 32 vCPUs (Intel Xeon).", "Together these used 36 vCPU-hours."]}}